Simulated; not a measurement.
{"formula": "Rb2B12H12", "space_group": "Fm-3", "property": "effective masses", "method": {"name": "r²SCAN without spin–orbit coupling or phonons, as the bare bands' conductivity masses, averaged over each edge's carriers at 300 K", "program": "The DFT code and BoltzTraP2 26.3.1", "known_error": "We have no test on bands as narrow as its holes', whose masses depend strongly on the functional, and whose real carriers often hop as small polarons, while in our tests the electrons' masses of 12 semiconductors were 8% off HSE06's."}, "notes": ["The distance to the next band is the least at one k-point, among the states within 0.1 eV of the edge.", "Coordinates of k are in the reciprocal axes of the conventional cell.", "The remaining notes are on the crystal's structure and ground state.", "The gap in r²SCAN is typically 20 to 30% too narrow, by our tests."], "structure": {"cell": {"a": 10.843}, "sites": [["Rb", "8c", 0.25, 0.25, 0.25], ["B", "48h", 0, 0.0816, 0.1326], ["H", "48h", 0, 0.1384, 0.2273]], "relaxed_in": "r²SCAN", "starting_structure": "a measured one from the Crystallography Open Database"}, "values": {"electron_mass_mₑ": 0.57, "electron_density_of_states_mass_mₑ": 0.56, "effective_density_of_conduction_states_at_300_K_per_cm3": 1.1e+19, "conduction_bottom_at": "Γ", "distance_to_the_next_conduction_band_eV": 1.27, "hole_mass_mₑ": 19, "hole_density_of_states_mass_mₑ": 29, "effective_density_of_valence_states_at_300_K_per_cm3": 3.9e+21, "valence_top_at": "near k = (1, 0.36, 0)", "distance_to_the_next_valence_band_eV": 0.0}, "ground_state": {"method": "r²SCAN", "program": "dft", "energy_above_hull_meV_per_atom": 0, "magnetic_order": "none"}, "run_times": {"this_property": ["r²SCAN single point with band energies, 2 runs (26 atoms, 3×3×3 k-mesh): 7 s (bands at 1 k-point) and 9 s (bands at 18 k-points) on 4 vCPUs (AMD EPYC).", "r²SCAN single point with band energies, 4 runs (26 atoms, 3×3×3 k-mesh): from 9 s (bands at 256 k-points) to 11 s (bands at 320 k-points) on 16 vCPUs (AMD EPYC), summing to 41 s.", "BoltzTraP2, band interpolation and Boltzmann transport (26 atoms, 10 bands, 354 irreducible k-points): 6 s on 4 vCPUs (AMD EPYC).", "Together these used 12 vCPU-minutes."]}}